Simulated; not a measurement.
{"formula": "Na4PbF6", "space_group": "Cmcm", "property": "spin–orbit splittings at the band edges", "method": {"name": "r²SCAN with spin–orbit coupling", "program": "dft", "known_error": "In our tests on 11 semiconductors with no atom heavier than tellurium, r²SCAN's split-off energies were typically 5% under the measured ones (in Carrier and Wei, arXiv:cond-mat/0403409), while its gaps are usually too narrow, and its spin splittings have had only one test against measurement (Sakano et al., arXiv:1205.3005)."}, "notes": ["The bands, and so the gap, were made self-consistent with spin–orbit coupling, with no atom moved.", "The crystal has an inversion, which with time reversal keeps every level twofold, so no band's spins are split.", "Coordinates of k are in the reciprocal axes of the conventional cell.", "The remaining notes are on the crystal's structure and ground state.", "Without spin–orbit coupling, the gap in r²SCAN of a halide of Tl or Pb is typically about 10% too narrow.", "With spin–orbit coupling a gap in r²SCAN is usually too narrow, so it needn't be nearer the real one than the gap without."], "values": {"r²SCAN_gap_without_the_coupling_eV": 5.26, "r²SCAN_gap_with_the_coupling_eV": 4.75, "valence_top_at": "near k = (0.43, 0, 0)", "conduction_bottom_at": "near k = (0, 1, 0.17)", "valence_spin_splitting_meV": 0, "valence_spin_splitting_coefficient_α_eV_Å": 0, "conduction_spin_splitting_meV": 0, "conduction_spin_splitting_coefficient_α_eV_Å": 0}, "structure": {"cell": {"a": 3.368, "b": 10.765, "c": 16.347}, "sites": [["Na", "8f", 0, 0.0944, 0.1257], ["Na", "8f", 0, 0.3624, 0.04], ["Pb", "4c", 0, 0.8406, 0.25], ["F", "4a", 0, 0, 0], ["F", "4c", 0, 0.1785, 0.25], ["F", "8f", 0, 0.2691, 0.5874], ["F", "8f", 0, 0.4538, 0.1611]], "relaxed_in": "r²SCAN", "starting_structure": "a calculated one from the Alexandria database"}, "ground_state": {"method": "r²SCAN", "program": "dft", "energy_above_hull_meV_per_atom": 30, "magnetic_order": "none"}, "notes_on_the_results": {"notes": ["Without the coupling, neither edge is a threefold level that lies clear of the other bands, so no split-off energy is given."]}, "run_times": {"this_property": ["r²SCAN+SOC single point with band energies (22 atoms, 40 k-points, with a search for the band edges over many further k-points): 14 s on 16 vCPUs (AMD EPYC)."]}}